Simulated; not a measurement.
{"formula": "Sc6PdCu5", "space_group": "Cmmm", "property": "relaxed structure and formation energy", "method": {"name": "r²SCAN", "program": "dft", "known_error": "On alloys and other crystals with few anions or none in our tests, it missed measured formation enthalpies by 0.05 eV per atom and volumes by 1.5% on average. Its competing phases and elements may have used any of our builds. Put on one zero, their energies agreed within 0.13 meV per atom in nine of ten, but about one magnetic run in fifty ended in another state."}, "notes": ["A learned potential took the relaxation's first steps, and DFT finished it. No distortion of lower symmetry was looked for, except any that an order of spins or orbitals brings, so the crystal may be unstable against one.", "The hull is built from a list of measured and predicted phases of these elements, in the same method. Most of those were relaxed by a learned potential and then loosely by DFT, which in a few left the potential's cell as it was.", "In our tests the cohesive energies of 22 transition metals missed by 0.4 eV per atom on average, and a compound carries its elements' errors in proportion.", "The states at the Fermi level are averaged over about 0.1 eV.", "A label such as Sc1 counts that element's sites, in the structure's order.", "The formation energy is relative to hcp Sc (ferromagnetic in r²SCAN, unlike the real metal; the moments lower that metal by about 40 meV per Sc atom), fcc Pd (ferromagnetic in r²SCAN, unlike the real metal; the moments lower that metal by about 10 meV per Pd atom) and fcc Cu.", "Our list of phases has no other structure of this formula, so none was compared."], "structure": {"cell": {"a": 4.58, "b": 13.76, "c": 6.517}, "sites": [["Sc", "4k", 0, 0, 0.2523], ["Sc", "8n", 0, 0.332, 0.2517], ["Pd", "2b", 0.5, 0, 0], ["Cu", "2c", 0.5, 0, 0.5], ["Cu", "4i", 0, 0.1672, 0], ["Cu", "4j", 0, 0.1642, 0.5]], "relaxed_in": "r²SCAN", "before_relaxation": {"source": "a calculated one from the Alexandria database", "space_group": "Cmmm", "cell": {"a": 4.61, "b": 13.896, "c": 6.547}, "sites": [["Sc", "4k", 0, 0, 0.2518], ["Sc", "8n", 0, 0.3327, 0.2518], ["Pd", "2b", 0.5, 0, 0], ["Cu", "2c", 0.5, 0, 0.5], ["Cu", "4i", 0, 0.1682, 0], ["Cu", "4j", 0, 0.1647, 0.5]]}}, "values": {"formation_energy_eV_per_atom": -0.378, "energy_above_hull_meV_per_atom": 0, "cohesive_energy_eV_per_atom": 4.36, "band_gap_eV": 0.0, "states_at_fermi_level_per_eV_per_atom": 0.63, "unenhanced_sommerfeld_coefficient_mJ_per_K2_per_mol_of_atoms": 1.48, "density_g_per_cm3": 5.61, "volume_Å3_per_atom": 17.11, "magnetic_order": "none", "dimensions_of_bonding": 3, "is_polar": false, "nearest_neighbours_Å": {"Sc–Cu": 2.78, "Sc–Pd": 2.82}, "neighbours": {"Sc1": "6 Cu (2 at 2.78, 2 at 2.80 and 2 at 2.83 Å), 2 Pd at 2.82 Å and 6 Sc (1 at 3.23, 4 at 3.25 and 1 at 3.29 Å)", "Sc2": "7 Cu (3 at 2.80 and 4 at 2.82 Å), 1 Pd at 2.83 Å and 6 Sc at 3.22 to 3.28 Å", "Pd": "8 Sc (4 at 2.82 and 4 at 2.83 Å) and 6 Cu (4 at 3.25 and 2 at 3.26 Å)", "Cu1": "8 Sc (4 at 2.80 and 4 at 2.82 Å), 4 Cu at 3.22 Å and 2 Pd at 3.26 Å", "Cu2": "8 Sc (2 at 2.80, 4 at 2.82 and 2 at 2.83 Å), 4 Cu (2 at 3.23 and 2 at 3.26 Å) and 2 Pd at 3.25 Å", "Cu3": "8 Sc (2 at 2.78, 4 at 2.80 and 2 at 2.82 Å) and 6 Cu (2 at 3.22, 2 at 3.26 and 2 at 3.29 Å)"}, "lowest_mixture_of_other_formulas": [{"formula": "ScCu", "space_group": "Pm-3m", "share_of_atoms": 0.75, "formation_energy_eV_per_atom": -0.27, "structure_is_from": "the Materials Project"}, {"formula": "Sc3Pd2Cu", "space_group": "P4/mmm", "share_of_atoms": 0.25, "formation_energy_eV_per_atom": -0.696, "structure_is_from": "OQMD"}], "energy_above_that_mixture_meV_per_atom": -2}, "notes_on_the_results": {"notes": ["The relaxed crystal is itself among the listed phases, one from Alexandria.", "No lower state came from starting with parallel or opposed spins."]}, "run_times": {"relaxation_and_ground_state": ["The learned potential PET-MAD, first guess at the structure, which DFT may not use (12 atoms): 13 s on 4 vCPUs (AMD EPYC).", "r²SCAN single point, 9 runs (12 atoms): from 21 s (160 k-points, light settings) to 58 s (160 k-points, spin-polarised, light settings) on 4 vCPUs, summing to 5.5 min.", "r²SCAN single point, 2 runs (24 atoms, 80 k-points, spin-polarised, light settings): 21 to 24 s each on 16 vCPUs (AMD EPYC).", "r²SCAN relaxation, 2 runs (12 atoms): 12 s (192 k-points, 5 steps) and 16 s (432 k-points, 4 steps) on 16 vCPUs (AMD EPYC).", "r²SCAN single point with band energies (12 atoms, 216 k-points, bands at 214 k-points): 12 s on 16 vCPUs (AMD EPYC).", "Together these used 45 vCPU-minutes."]}}